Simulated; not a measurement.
{"formula": "BaZrS3", "space_group": "Pnma", "property": "relaxed structure and ground state", "method": {"name": "SCAN", "program": "VASP 6.6.1", "in_general": "The crystal is relaxed with density functional theory in VASP, a plane-wave PAW code, using SCAN, a meta-GGA functional, with spin. DFT starts from a learned potential's guess (PET-MAD or PET-OMat) where that lies near the starting structure, and from the starting structure too where the guess goes far. A few collinear magnetic orders are tried wherever a moment survives, and the relaxation keeps the starting symmetry unless such an order lowers it. All this is at 0 K, for perfectly ordered crystals, without zero-point energy, spin–orbit coupling, a Hubbard U or long-range dispersion forces. VASP gives the energies, forces and stresses, and our own optimiser moves the atoms and the cell, with the stress corrected for the finite cutoff."}, "values": {"volume_Å3_per_atom": 25.09, "density_g_per_cm3": 4.3, "formation_energy_eV_per_atom": -2.15, "band_gap_eV": 1.37, "least_direct_gap_eV": 1.37, "magnetic_order": "none"}, "structure": {"cell": {"a": 7.133, "b": 10.024, "c": 7.018}, "sites": [["Ba", "4c", 0.0487, 0.25, 0.4897], ["Zr", "4a", 0, 0, 0], ["S", "4c", 0.4941, 0.25, 0.5621], ["S", "8d", 0.2097, 0.533, 0.7094]], "relaxed_in": "SCAN", "starting_structure": "a calculated one from the Materials Project", "before_relaxation": {"space_group": "Pnma", "cell": {"a": 7.134, "b": 10.042, "c": 7.064}, "sites": [["Ba", "4c", 0.043, 0.25, 0.4912], ["Zr", "4a", 0, 0, 0], ["S", "4c", 0.4942, 0.25, 0.5609], ["S", "8d", 0.2133, 0.5318, 0.7134]]}}, "notes_on_the_results": {"notes": ["Relaxed BaZrS₃: space group Pnma, 20 atoms in the primitive cell, 25.09 Å³ per atom, 4.30 g/cm³", "Neighbours: Ba has 10 S (8 at 3.17 to 3.43 and 2 at 3.89 to 3.99 Å) [2 more S at 4.28 Å]. Zr has 6 S (2 at 2.54, 2 at 2.55 and 2 at 2.56 Å) [ZrS₆ octahedron]. S1 has 2 Zr at 2.54 Å (160° apart) and 4 Ba (2 at 3.17 to 3.22 and 2 at 3.89 to 3.99 Å). S2 has 2 Zr at 2.55 and 2.56 Å (156° apart) and 3 Ba (1 at 3.18, 1 at 3.40 and 1 at 3.43 Å).", "Formation energy: −2.150 eV per atom, from bcc Ba (space group Im-3m), ω-Zr (space group P6/mmm; SCAN puts this form 15 meV per atom lower than hcp Zr) and orthorhombic S₈ (space group Fddd).", "Magnetism: no moments survive from a start with parallel spins.", "Band gap (SCAN): 1.37 eV, direct, at Γ."]}, "run_times": {"this_calculation": ["VASP, SCAN single point, 2 runs (20 atoms): 8.7 min (36 k-points) and 2.7 h (18 k-points, spin-polarised, light settings) on 4 vCPUs (AMD EPYC).", "The learned potential PET-OMat, finite-difference Hessian to precondition DFT's relaxation (20 atoms): 8 s on 4 vCPUs (Intel Xeon).", "VASP, SCAN relaxation (20 atoms, 18 k-points, 3 steps): 5.4 min on 16 vCPUs (Intel Xeon).", "VASP, SCAN single point with band energies (20 atoms, 24 k-points, bands at 60 k-points): 9.6 min on 16 vCPUs (Intel Xeon).", "Together these used 15 vCPU-hours."]}}